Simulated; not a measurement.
{"film": "amorphous GeSe₂", "gas": "He", "method": "Plane-wave PAW DFT in VASP 6.6.1, at Γ, in fixed periodic cells with one neutral molecule or atom of the gas. The learned potential PET-MAD-S 1.6, with D3, proposed the sites and paths, and chose the optimiser's steps. Any structure here was then relaxed on r²SCAN+rVV10's own forces, with a cutoff of 400 eV and VASP's standard PAW datasets for most non-metals. Those settings also gave the vibrations, and leave multiple bonds such as N₂'s about 1% too long. Energies are single points at those structures, with more accurate datasets and a cutoff of 600 eV, in r²SCAN+rVV10, rev-vdW-DF2, PBE0-D3(BJ) and r²SCAN. The last lacks long-range dispersion, and any of them may prefer another site or path than the first's. Spin is assumed to be absent. Energies have no zero-point or thermal term, unless they say so.", "cells": "The film is modelled by 6 periodic cells, with no surface, which were chosen from 10 for a low energy and a wide gap. First a learned NEP potential quenched them from the melt at a median of about 0.5 K/ps under 0.3 GPa, and the learned PET-MAD-S 1.6 annealed those. r²SCAN, in an earlier build of our DFT code, then aged each by keeping whichever of over 100 local disturbances lowered it, and r²SCAN+rVV10 relaxed it to zero stress. This case tried 5 of them, with their atoms relaxed again in VASP.", "check_against_measurements": "This case has no verdict of its own. r²SCAN+rVV10's medians, with zero-point energy, were compared with measurements by marks that were set beforehand. For He, Ne, H₂, O₂, Ar and N₂ in plain, melt-quenched amorphous SiO₂ they're 0.07 eV from silica glass's heats of solution on average, and five bind too strongly. That passes the mark of 0.1 eV, but is 64% of their mean size, so it shows little more than that they're small. SiO₂ of ordinary density that was built by bond switching does the same.", "known_errors": "These are in r²SCAN+rVV10, with percentages of the values' mean size. A case's cells scatter by 0.12 eV (33%) on average, as a standard deviation, so a median of five is itself rough. In cells of 22 films, nearly all of light elements, eight k-points, relaxing at the final settings, or single points in a second code (our DFT code) each moved the value by at most 0.006 eV (under 2%) on average, as did eight copies of the cell with one molecule, in the learned potential. A harder search from another seed found a site more than 0.05 eV lower in 1 of 30 cells, by 0.38 eV (57% of that one).", "film_alone": {"atoms_in_a_cell": {"Ge": 34, "Se": 68}, "density_g_per_cm3": 4.17, "median_gap_at_Γ_eV": {"r²SCAN+rVV10": 1.17, "rev-vdW-DF2": 0.94, "PBE0-D3(BJ)": 2.36, "r²SCAN": 1.17}}, "definitions": "A cell's energy of solution is that of moving one molecule or atom from the vacuum to the lowest site found in that cell, and is negative where it binds. The gas has to stay whole, with no new covalent bond, though it may bind to a metal's ion, and H₂O, NH₃, HF and H₂ to any cation. The potential relaxed it from dozens of starts in each cell, and r²SCAN+rVV10 from the lowest few of those. A real film also has rare sites that cells so small lack, which could hold the first of a gas more tightly. The gas's vibrations are harmonic, with the film held. One whose force constant is negative or under 0.05 eV/Å² is listed as soft, and is raised to that wherever it's used. The film's strain energy is that of its atoms as they stand, with the gas taken away, minus the relaxed film's. Two of the film's atoms count as bonded up to 0.33 Å beyond their covalent radii's sum, but not a metal to a metal, Si or Ge, nor two cations that only share an edge. A bond is listed as broken or made only if their distance also changes by more than 0.5 Å.", "cells_with_a_value": 5, "median_energy_of_solution_eV": {"r²SCAN+rVV10": -0.02, "rev-vdW-DF2": -0.03, "PBE0-D3(BJ)": -0.03, "r²SCAN": 0.02}, "methods_with_dispersion_agree": {"on_the_sign": true, "spread_eV": 0.01}, "r²SCAN+rVV10's_median_with_the_gas's_zero-point_energy_eV": 0.0, "by_cell": {"cell 1": {"energy_above_the_free_gas_eV": {"r²SCAN+rVV10": -0.02, "rev-vdW-DF2": -0.03, "PBE0-D3(BJ)": -0.03, "r²SCAN": 0.02}, "r²SCAN+rVV10": {"zero-point_energy_above_the_free_gas's_eV": 0.02, "gas's_wavenumbers_per_cm": [90, 90, 140], "nearest_contacts_Å": "He···Se 3.29, He···Se 3.31, He···Se 3.39, He···Se 3.43, He···Se 3.48, He···Se 3.66", "gas's_Bader_charge": -0.02, "from_its_centre_to_the_untouched_film's_nearest_atom_Å": 3.28, "film's_largest_move_Å": "Se 0.05", "film's_strain_energy_eV": 0.0, "film's_bonds_changed": "none", "film's_atoms_within_4_Å_of_that_centre": "Se -1.34 -2.93 0.69; Se -0.57 2.32 2.29; Se 2.80 0.79 1.74; Se -3.15 0.15 -1.35; Se 2.78 2.09 -0.23; Se 1.00 -2.63 -2.34; Se 0.36 -1.04 3.62; Se -0.59 3.13 -2.04; Ge 0.63 -3.78 -0.30; Ge -1.46 0.50 3.54"}}, "cell 2": {"energy_above_the_free_gas_eV": {"r²SCAN+rVV10": -0.03, "rev-vdW-DF2": -0.05, "PBE0-D3(BJ)": -0.04, "r²SCAN": 0.01}, "r²SCAN+rVV10": {"zero-point_energy_above_the_free_gas's_eV": 0.01, "gas's_wavenumbers_per_cm": [70, 70, 80], "nearest_contacts_Å": "He···Se 3.54, He···Se 3.63, He···Se 3.65, He···Se 3.71, He···Se 3.76, He···Se 3.83", "gas's_Bader_charge": -0.02, "from_its_centre_to_the_untouched_film's_nearest_atom_Å": 3.54, "film's_largest_move_Å": "Se 0.03", "film's_strain_energy_eV": 0.0, "film's_bonds_changed": "none", "film's_atoms_within_4_Å_of_that_centre": "Se 0.18 3.51 -0.41; Se 2.64 1.85 -1.66; Se -1.76 -1.79 -2.64; Se 1.51 -1.95 2.77; Se -3.24 -1.45 1.24; Se -0.02 -3.75 -0.76; Se 2.57 -1.44 -2.56; Se -3.23 2.20 -0.13"}}, "cell 3": {"energy_above_the_free_gas_eV": {"r²SCAN+rVV10": -0.03, "rev-vdW-DF2": -0.05, "PBE0-D3(BJ)": -0.03, "r²SCAN": 0.0}, "r²SCAN+rVV10": {"zero-point_energy_above_the_free_gas's_eV": 0.01, "gas's_wavenumbers_per_cm": ["soft", 70, 80], "nearest_contacts_Å": "He···Se 3.70, He···Se 3.73, He···Se 3.77, He···Se 3.85, He···Se 3.90, He···Se 3.92", "gas's_Bader_charge": -0.01, "from_its_centre_to_the_untouched_film's_nearest_atom_Å": 3.69, "film's_largest_move_Å": "Se 0.02", "film's_strain_energy_eV": 0.0, "film's_bonds_changed": "none", "film's_atoms_within_4_Å_of_that_centre": "Se -0.92 1.62 3.20; Se -0.20 -3.72 0.16; Se 0.95 -2.01 -3.05; Se 1.49 1.75 -3.09; Se 2.55 0.12 2.95; Se 3.73 -0.64 -1.01"}}, "cell 4": {"energy_above_the_free_gas_eV": {"r²SCAN+rVV10": -0.02, "rev-vdW-DF2": -0.03, "PBE0-D3(BJ)": -0.03, "r²SCAN": 0.02}, "r²SCAN+rVV10": {"zero-point_energy_above_the_free_gas's_eV": 0.02, "gas's_wavenumbers_per_cm": [70, 90, 130], "nearest_contacts_Å": "He···Se 3.37, He···Se 3.41, He···Se 3.57, He···Se 3.65, He···Ge 3.66, He···Ge 3.71", "gas's_Bader_charge": -0.02, "from_its_centre_to_the_untouched_film's_nearest_atom_Å": 3.35, "film's_largest_move_Å": "Ge 0.03", "film's_strain_energy_eV": 0.0, "film's_bonds_changed": "none", "film's_atoms_within_4_Å_of_that_centre": "Se -2.24 -2.30 -1.03; Se 2.52 2.18 -0.71; Se -0.76 3.49 0.20; Se 1.89 -1.70 2.61; Ge 1.48 1.81 -2.82; Ge -1.60 1.21 3.12; Se -0.86 2.29 -2.80; Se 1.82 -0.53 -3.25; Se -3.41 1.58 -0.41; Se 0.65 2.31 3.08"}}, "cell 5": {"energy_above_the_free_gas_eV": {"r²SCAN+rVV10": -0.02, "rev-vdW-DF2": -0.03, "PBE0-D3(BJ)": -0.03, "r²SCAN": 0.02}, "r²SCAN+rVV10": {"zero-point_energy_above_the_free_gas's_eV": 0.02, "gas's_wavenumbers_per_cm": ["soft", 70, 130], "nearest_contacts_Å": "He···Se 3.47, He···Se 3.53, He···Se 3.59, He···Se 3.65, He···Se 3.72, He···Ge 3.88", "gas's_Bader_charge": -0.02, "from_its_centre_to_the_untouched_film's_nearest_atom_Å": 3.45, "film's_largest_move_Å": "Se 0.05", "film's_strain_energy_eV": 0.0, "film's_bonds_changed": "none", "film's_atoms_within_4_Å_of_that_centre": "Se -1.65 0.42 3.02; Se 1.82 0.53 -2.98; Se -3.34 -1.29 0.26; Se 0.30 3.63 -0.23; Se 1.04 -2.59 2.46; Ge 3.46 1.09 -1.36; Se 3.87 -0.29 0.50"}}}, "run_times": ["r²SCAN+rVV10 relaxation and vibrations of the free gas, in VASP (1 atoms): 45 s on 16 vCPUs (AMD EPYC).", "single points in r²SCAN+rVV10, then rev-vdW-DF2, then r²SCAN, then PBE0-D3(BJ), in VASP, 16 runs (1 to 103 atoms): 185 to 11,113 s each on 16 vCPUs (AMD EPYC, Intel Xeon).", "r²SCAN+rVV10 relaxation of the film alone, in VASP, 9 runs (102 atoms): 653 to 2,552 s each on 16 vCPUs (AMD EPYC, Intel Xeon).", "the search for sites and paths with the learned potential PET-MAD-S 1.6, 5 runs (103 atoms): 1,163 to 3,687 s each on 16 vCPUs (AMD EPYC, Intel Xeon).", "r²SCAN+rVV10 relaxation of the gas at a site, in VASP, 20 runs (103 atoms): 346 to 1,401 s each on 16 vCPUs (AMD EPYC, Intel Xeon).", "r²SCAN+rVV10 search for the saddle at a top, in VASP, 46 runs (103 atoms): 935 to 7,239 s each on 16 vCPUs (AMD EPYC, Intel Xeon).", "r²SCAN+rVV10 relaxations from both sides of the highest top, in VASP, 5 runs (103 atoms): 3,097 to 6,912 s each on 16 vCPUs (AMD EPYC, Intel Xeon).", "single points in r²SCAN+rVV10, in VASP, 10 runs (102 atoms): 660 to 1,460 s each on 16 vCPUs (AMD EPYC, Intel Xeon).", "r²SCAN+rVV10 vibrations of the gas in the held film, in VASP, 10 runs (103 atoms): 973 to 2,043 s each on 16 vCPUs (AMD EPYC, Intel Xeon)."]}